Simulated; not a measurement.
{"formula": "HfSnGe2O7", "space_group": "C2", "property": "effective masses", "method": {"name": "r²SCAN without spin–orbit coupling or phonons, as the bare bands' conductivity masses, averaged over each edge's carriers at 300 K", "program": "The DFT code and BoltzTraP2 26.3.1", "known_error": "In our tests against HSE06 with spin–orbit coupling, r²SCAN's mean masses were 8% off for the electrons of 12 semiconductors and 13% off for the holes of nine, which were mostly too light."}, "notes": ["A carrier's mass is the harmonic mean over directions.", "The distance to the next band is the least at one k-point, among the states within 0.1 eV of the edge.", "Coordinates of k are in the reciprocal axes of the conventional cell.", "The remaining notes are on the crystal's structure and ground state.", "The gap in r²SCAN is typically 20 to 30% too narrow, by our tests."], "structure": {"cell": {"a": 7.192, "b": 8.66, "c": 4.863, "beta": 100.42}, "sites": [["Hf", "2a", 0, 0, 0], ["Sn", "2a", 0, 0.4011, 0], ["Ge", "4c", 0.2193, 0.6819, 0.4315], ["O", "2b", 0, 0.6144, 0.5], ["O", "4c", 0.1253, 0.1972, 0.2472], ["O", "4c", 0.1869, 0.8484, 0.2246], ["O", "4c", 0.1981, 0.0314, 0.7528]], "relaxed_in": "r²SCAN", "starting_structure": "a calculated one from the Open Quantum Materials Database"}, "values": {"electron_mass_mₑ": 1.7, "electron_masses_by_direction_mₑ": {"at 22° from c": 0.97, "along b": 1.8, "at 5° from [101]": 5.5}, "electron_density_of_states_mass_mₑ": 2.2, "effective_density_of_conduction_states_at_300_K_per_cm3": 8.4e+19, "conduction_bottom_at": "zone-boundary point k = (0, 0, 0.5)", "distance_to_the_next_conduction_band_eV": 0.79, "hole_mass_mₑ": 2.5, "hole_masses_by_direction_mₑ": {"at 2° from [101]": 1.2, "along b": 3.8, "at 20° from [10−1]": 7.6}, "hole_density_of_states_mass_mₑ": 5.2, "effective_density_of_valence_states_at_300_K_per_cm3": 3e+20, "valence_top_at": "near k = (0.44, 0.01, 0.28)", "distance_to_the_next_valence_band_eV": 1.68}, "ground_state": {"method": "r²SCAN", "program": "dft", "energy_above_hull_meV_per_atom": 90, "magnetic_order": "none"}, "run_times": {"this_property": ["r²SCAN single point with band energies, 2 runs (11 atoms, 75 k-points): 10 s (bands at 1 k-point) and 18 s (bands at 113 k-points) on 4 vCPUs (AMD EPYC).", "r²SCAN single point with band energies, 4 runs (11 atoms, 75 k-points): from 12 s (bands at 271 k-points) to 20 s (bands at 285 k-points) on 16 vCPUs (AMD EPYC), summing to 68 s.", "BoltzTraP2, band interpolation and Boltzmann transport (11 atoms, 2 bands, 633 irreducible k-points): 7 s on 4 vCPUs (Intel Xeon).", "Together these used 20 vCPU-minutes."]}}